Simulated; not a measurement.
{"formula": "NiFeO3", "space_group": "R3", "property": "effective masses", "method": {"name": "r²SCAN+U without spin–orbit coupling or phonons, as the bare bands' conductivity masses, averaged over each edge's carriers at 300 K", "program": "The DFT code and BoltzTraP2 26.3.1"}, "notes": ["A carrier's mass is the harmonic mean over directions.", "The distance to the next band is the least at one k-point, among the states within 0.1 eV of the edge.", "A density-of-states mass is that of one band with both spins which would hold as many carriers.", "The moments are held in their order, which a real crystal may have lost at 300 K. Another order, even of nearly the same energy, can halve or double a heavy mass.", "These masses can depend strongly on the U, and with the same U two codes differed by a quarter in one of our tests. Real carriers in such a crystal may hop as small polarons, which are left out.", "Coordinates of k are in the reciprocal axes of the conventional cell.", "The remaining notes are on the crystal's structure and ground state.", "In our tests on oxides, the gap in r²SCAN with a U missed measured ones by 0.5 eV on average, and was about as often too wide as too narrow.", "r²SCAN+U can choose the wrong magnetic order, or give one to a crystal that really has none."], "caution": "Some of these results are doubtful; see the notes after them.", "values": {"electron_mass_mₑ": 3.5, "electron_masses_by_direction_mₑ": {"in the ab plane": 3.6, "along c": 3.3}, "electron_density_of_states_mass_mₑ": 6.2, "effective_density_of_conduction_states_at_300_K_per_cm3": 3.9e+20, "conduction_bottom_at": "near k = (0.14, 0.39, 0.9)", "distance_to_the_next_conduction_band_of_its_spin_eV": 0.23, "distance_to_the_conduction_bottom_of_the_other_spin_eV": 1.04, "hole_mass_mₑ": 3.9, "hole_masses_by_direction_mₑ": {"in the ab plane": 4.1, "along c": 3.6}, "hole_density_of_states_mass_mₑ": 8.2, "effective_density_of_valence_states_at_300_K_per_cm3": 5.9e+20, "valence_top_at": "near k = (0.29, 0.2, 0.11)", "distance_to_the_next_valence_band_of_its_spin_eV": 0.06, "distance_to_the_valence_top_of_the_other_spin_eV": 0.07}, "structure": {"cell": {"a": 4.979, "c": 13.539}, "sites": [["Ni", "3a", 0, 0, 0], ["Ni", "3a", 0, 0, 0.2924], ["Fe", "3a", 0, 0, 0.5001], ["Fe", "3a", 0, 0, 0.7983], ["O", "9b", -0.002, 0.7036, 0.893], ["O", "9b", 0.0065, 0.367, 0.0662]], "relaxed_in": "r²SCAN+U (U = 2.4 eV on Ni and 2.5 eV on Fe)", "starting_structure": "a calculated one from the Materials Project"}, "ground_state": {"method": "r²SCAN+U", "program": "dft", "energy_above_hull_meV_per_atom": 93, "magnetic_order": "ferrimagnetic", "kind_of_order_is_decided_in_this_method": false}, "notes_on_the_results": {"notes": ["The gap of these bands, 0.61 eV, is well under HSE06's, 1.55, but HSE06 can overstate the gaps of such compounds, so either may be the nearer.", "The remaining notes are on the crystal's structure and ground state.", "The magnetic order is undecided, since the runs disagree on how the lowest states rank."], "on_the_method": {"known_error": "We have no test on magnets or on bands as narrow as its electrons' and holes', whose masses depend strongly on the functional and the U, and whose real carriers often hop as small polarons."}}, "run_times": {"this_property": ["r²SCAN+U single point with band energies, 5 runs (10 atoms, 432 k-points, spin-polarised): from 14 s (bands at 71 k-points) to 40 s (bands at 320 k-points) on 16 vCPUs (AMD EPYC), summing to 2.1 min.", "r²SCAN+U single point with band energies (10 atoms, 432 k-points, bands at 2 k-points, spin-polarised): 31 s on 4 vCPUs (AMD EPYC).", "BoltzTraP2, band interpolation and Boltzmann transport (10 atoms, 7 bands, 421 irreducible k-points): 12 s on 4 vCPUs (AMD EPYC).", "Together these used 37 vCPU-minutes."]}}